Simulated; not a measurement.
{"formula": "Sr2Ir2InSi", "space_group": "P4mm", "property": "Bader charges", "method": {"name": "r²SCAN, with Bader's analysis of the density", "program": "our DFT code", "known_error": "In our tests on over 100 crystals, our DFT code's and VASP's mean charges of an element differed by 0.01 e in the median, and by about 0.3 e at most, in perchlorates, where our DFT code's match a calculation with all the electrons."}, "notes": ["A Bader charge is not an oxidation state: in a salt it's usually smaller, and in an alloy it also counts how the atoms share the space.", "Our own script averages the atoms' charges, and gives any maximum of the density on a bond between two like atoms of a non-metal or metalloid to those atoms.", "Electrons between the atoms, as in an electride, count as an atom's unless the density has a maximum there.", "The values leave out spin–orbit coupling."], "values": {"mean_charges_e": {"Sr": 1.3, "Ir": -1.32, "In": -0.37, "Si": 0.42}, "mean_basin_volumes_Å3": {"Sr": 22.1, "Ir": 23.9, "In": 31.4, "Si": 22.6}}, "structure": {"cell": {"a": 4.348, "c": 7.723}, "sites": [["Sr", "1a", 0, 0, 0], ["Sr", "1b", 0.5, 0.5, 0.3716], ["Ir", "2c", 0.5, 0, 0.7032], ["In", "1a", 0, 0, 0.4921], ["Si", "1b", 0.5, 0.5, 0.8351]], "relaxed_in": "r²SCAN", "starting_structure": "a calculated one from the Open Quantum Materials Database"}, "ground_state": {"method": "r²SCAN", "program": "our DFT code", "energy_above_hull_meV_per_atom": 71, "magnetic_order": "none"}, "run_times": {"this_property": ["Our DFT code, r²SCAN single point with Bader charges (6 atoms, 576 k-points): 37 s on 4 vCPUs (AMD EPYC)."]}}